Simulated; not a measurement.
{"material": "amorphous Zr₆₉W₂₁Ta₁₀ oxide", "family": "optical oxide films and glasses", "design": {"base": "Zr", "second": "Ta", "second_percent": 10, "third": "W", "third_percent": 21, "fourth": null, "fourth_percent": 0}, "nominal_atomic_percent": {"O": 69.33, "Ta": 3.07, "W": 6.44, "Zr": 21.17}, "method": "One cell of this glass, which learned potentials quenched from the melt and DFT then relaxed. One cell's values scatter about the glass's. Springs kept the hot anions from pairing. So fast a quench leaves more disorder than a real glass has, and the composition may really crystallise or unmix. VASP then calculated the cells in r²SCAN+rVV10 at one k-point, without spin. A cell counts as relaxed if no force is over 0.15 eV/Å. A learned potential proposes how the ions follow a strain or a field, and directions in which it slides are pinned. That can leave one cell's modulus a fifth too high. The moduli are Voigt's averages, an upper bound. Neighbours are counted within 1.32 times the cation's usual distance to its three nearest anions, and their means are over the cations. The mean bond length averages each kind of bond's median. The formation energy is from the elements' crystals and molecules, whose runs had their own cutoff and k-meshes, with no correction. The electrons' responses are plain r²SCAN's. The spectrum is of independent electrons on a finer mesh, with the empty bands raised by HSE06's shift. Tauc's line is fitted where α is 30,000 to 200,000 per cm, and no gap is given where it ends well below the cells' lowest transitions. The index is at 633 nm, from ε∞ in a finite field, with that spectrum's dispersion.", "check_against_measurements": {"summary": "Against measurements on dense films and bulk glasses of oxides and oxynitrides, this method's mean error, and its root-mean-square error in a change, were: density 1% low and 5% (45 cases); Young's modulus 18% low and 21% (29 cases); index 1% high and 3% (34 cases); dielectric constant κ 3% low and 37% (76 cases); Tauc gap 13% low and 23% (31 cases, and 1 with no value). Over amorphous materials of all sorts, they were 1% high and 2% for 50 bond lengths, and 1% high and 13% for 53 coordination numbers. No formation energy or thermal conductivity was compared.", "properties": {"density": {"bar": "met", "least_change_taken_as_resolved": "12%"}, "Young's modulus": {"bar": "missed, with an error in a change of 21% (23% among films), against a bar of 11% and 64% for predicting no change", "least_change_taken_as_resolved": "26%"}, "refractive index": {"bar": "missed, with an error in a change of 4.1% among films, against a bar of 3.5% and 19% for predicting no change", "least_change_taken_as_resolved": "7%"}, "dielectric constant κ": {"bar": "missed, with an error in a change of 37% (45% among films), against a bar of 15% and 90% for predicting no change", "least_change_taken_as_resolved": "57%"}, "Tauc gap": {"bar": "missed, with an error in a change of 23%, against a bar of 9% and 39% for predicting no change", "least_change_taken_as_resolved": "26%"}, "mean bond length": {"bar": "missed, with an error in a change of 2.7% among films, against a bar of 2% and 22% for predicting no change", "least_change_taken_as_resolved": "4%"}, "mean coordination number": {"bar": "missed, with an error in a change of 13% (15% among films), against a bar of 10% and 69% for predicting no change", "least_change_taken_as_resolved": "17%"}}}, "known_limit": "In the comparison with measurements, five of nine films with much La or Zr had a calculated κ of 1.6 to 1.8 times the measured one, though two of LaLuO₃ had a third too little. So a rise in κ that comes from adding either may not be real.", "atoms_in_the_cell": {"O": 70, "Ta": 4, "W": 6, "Zr": 21}, "density_g_per_cm3": 5.985, "youngs_modulus_gpa": 77.162, "mean_coordination": 6.129, "mean_bond_length_angstrom": 2.073, "formation_energy_ev_per_atom": -3.24, "bulk_modulus_gpa": 68.023, "shear_modulus_gpa": 29.43, "failures": [], "structure_from_the_learned_potential": {"cubic_cell_side_angstrom": 11.124, "positions_angstrom": {"O": [[6.073, 10.248, 0.774], [8.162, 6.316, 6.778], [2.518, 8.254, 9.636], [7.673, 7.223, 9.592], [9.376, 11.077, 9.84], [9.607, 9.539, 2.64], [4.16, 0.515, 6.435], [2.833, 10.069, 0.725], [9.827, 6.635, 4.78], [0.939, 4.571, 3.84], [9.317, 3.333, 10.552], [5.976, 4.271, 5.569], [9.782, 9.224, 5.287], [6.959, 4.425, 8.713], [2.917, 4.472, 1.951], [0.473, 10.321, 8.3], [0.553, 11.002, 2.003], [4.287, 8.896, 2.9], [6.934, 2.514, 10.755], [9.063, 6.648, 2.476], [3.221, 10.116, 8.157], [3.063, 4.006, 9.471], [2.176, 1.876, 1.559], [9.933, 3.706, 2.197], [2.334, 6.928, 1.238], [3.983, 2.775, 4.057], [4.19, 2.668, 0.222], [2.914, 6.629, 3.985], [5.583, 6.684, 7.83], [0.982, 8.622, 3.649], [9.411, 1.226, 1.276], [7.166, 10.88, 7.002], [8.05, 4.482, 3.532], [6.878, 6.917, 4.496], [10.029, 4.142, 5.24], [3.689, 8.515, 6.155], [2.023, 1.154, 8.77], [0.158, 1.323, 6.721], [0.533, 3.16, 8.992], [3.617, 4.041, 6.959], [0.615, 0.849, 10.752], [0.241, 6.173, 2.241], [6.404, 2.489, 1.988], [1.061, 9.973, 5.843], [4.467, 0.804, 2.06], [1.151, 5.72, 9.469], [0.936, 4.584, 6.796], [6.748, 0.386, 9.566], [7.158, 9.734, 4.29], [9.092, 0.613, 4.878], [0.769, 3.604, 0.333], [4.11, 0.445, 10.05], [9.101, 9.112, 7.951], [4.957, 7.735, 0.25], [7.612, 5.153, 0.66], [5.372, 5.016, 2.866], [8.606, 9.021, 0.026], [5.75, 9.256, 8.632], [0.134, 7.392, 7.132], [9.666, 5.12, 8.482], [5.714, 2.07, 7.758], [2.49, 10.758, 3.926], [9.09, 2.009, 8.004], [10.28, 6.302, 10.951], [0.393, 9.162, 10.89], [2.379, 2.159, 5.9], [2.955, 6.439, 7.747], [7.044, 7.981, 2.032], [0.274, 1.661, 3.769], [6.33, 1.444, 4.935]], "Ta": [[10.672, 4.493, 10.019], [10.711, 9.125, 6.988], [10.132, 5.2, 3.453], [2.714, 0.142, 2.126]], "W": [[6.546, 5.203, 4.176], [7.455, 0.113, 5.263], [2.382, 4.807, 7.987], [5.49, 8.738, 1.534], [2.018, 5.795, 2.681], [7.186, 6.109, 8.25]], "Zr": [[2.068, 10.321, 9.931], [0.006, 10.335, 3.904], [8.071, 3.282, 1.175], [2.103, 0.364, 6.851], [8.451, 6.905, 0.562], [4.558, 2.474, 5.898], [0.046, 2.086, 1.736], [1.144, 7.287, 10.805], [5.112, 0.073, 8.236], [10.758, 1.224, 8.771], [5.569, 1.113, 0.222], [2.259, 2.473, 10.506], [10.222, 5.66, 6.631], [8.598, 8.192, 3.824], [10.069, 10.46, 0.599], [2.816, 8.719, 4.407], [7.842, 9.704, 9.377], [4.015, 8.183, 8.07], [4.483, 3.106, 2.244], [7.392, 2.371, 8.826], [0.535, 2.789, 5.381]]}}, "structure_relaxed_by_dft": {"cubic_cell_side_angstrom": 11.049, "positions_angstrom": {"O": [[5.971, 10.18, 0.799], [7.971, 6.071, 6.684], [2.459, 8.176, 9.623], [7.615, 7.095, 9.506], [9.202, 0.087, 9.642], [9.499, 9.527, 2.591], [4.135, 0.476, 6.385], [2.811, 9.928, 0.728], [9.709, 6.627, 4.757], [0.904, 4.656, 3.871], [9.458, 3.172, 10.539], [5.918, 4.261, 5.591], [9.722, 9.231, 5.25], [6.976, 4.184, 8.696], [2.878, 4.421, 2.036], [0.424, 10.226, 8.253], [0.559, 10.936, 1.935], [4.174, 8.906, 2.882], [7.048, 2.384, 10.642], [8.997, 6.666, 2.436], [3.155, 9.994, 8.124], [3.116, 4.034, 9.422], [2.215, 1.837, 1.47], [9.905, 3.721, 2.151], [2.438, 6.926, 1.307], [4.016, 2.669, 4.053], [4.266, 2.726, 0.213], [2.919, 6.614, 4.06], [5.459, 6.45, 7.94], [0.95, 8.57, 3.562], [9.314, 1.215, 1.307], [7.454, 0.008, 7.136], [7.983, 4.49, 3.499], [6.808, 6.94, 4.469], [9.902, 4.103, 5.143], [3.742, 8.428, 6.145], [1.976, 1.144, 8.646], [0.128, 1.188, 6.583], [0.671, 3.25, 8.87], [3.528, 4.015, 6.921], [0.553, 0.871, 10.647], [0.272, 6.169, 2.159], [6.381, 2.455, 1.949], [1.15, 9.744, 5.81], [4.44, 0.807, 2.062], [1.168, 5.719, 9.481], [0.851, 4.535, 6.713], [6.567, 0.286, 9.558], [7.137, 9.736, 4.422], [9.136, 0.712, 4.73], [0.881, 3.617, 0.306], [3.938, 0.522, 10.044], [9.021, 8.899, 7.858], [4.888, 7.689, 0.147], [7.595, 5.093, 0.597], [5.325, 5.002, 2.876], [8.494, 9.005, 11.006], [5.723, 9.179, 8.451], [0.118, 7.27, 7.055], [9.563, 5.133, 8.481], [5.631, 2.006, 7.763], [2.396, 10.737, 3.941], [9.177, 2.288, 7.855], [10.19, 6.259, 10.891], [0.332, 9.113, 10.838], [2.335, 2.144, 5.862], [2.781, 6.407, 7.629], [6.927, 7.925, 2.007], [0.357, 1.742, 3.641], [6.386, 1.491, 5.004]], "Ta": [[10.629, 4.504, 9.969], [10.655, 9.012, 6.942], [10.049, 5.218, 3.384], [2.697, 0.103, 2.112]], "W": [[6.495, 5.206, 4.196], [7.555, 0.205, 5.316], [2.275, 4.752, 7.956], [5.359, 8.662, 1.493], [2.032, 5.8, 2.724], [7.107, 5.88, 8.24]], "Zr": [[1.994, 10.228, 9.873], [0.021, 10.299, 3.845], [8.063, 3.222, 1.144], [2.083, 0.318, 6.754], [8.342, 6.887, 0.524], [4.517, 2.477, 5.916], [0.089, 2.108, 1.604], [1.124, 7.249, 10.861], [4.949, 0.062, 8.248], [10.704, 1.288, 8.662], [5.567, 1.137, 0.262], [2.372, 2.451, 10.376], [10.062, 5.58, 6.569], [8.513, 8.185, 3.812], [9.927, 10.435, 0.564], [2.76, 8.678, 4.451], [7.742, 9.6, 9.196], [3.966, 8.029, 8.045], [4.459, 3.099, 2.253], [7.436, 2.088, 8.694], [0.484, 2.76, 5.324]]}}, "run_times": ["melt and quench on the learned potential PET-MAD-S 1.6 (with VASP's single points, to correct its pressure), 6 runs (98 to 101 atoms): 4,093 to 5,142 s each on 4 vCPUs (Intel Xeon).", "r²SCAN+rVV10 relaxation in VASP, 6 runs (98 to 101 atoms): 367 to 2,716 s each on 16 vCPUs (AMD EPYC, Intel Xeon).", "r²SCAN response to a field in VASP, 4 runs (98 to 101 atoms): 2,318 to 3,591 s each on 16 vCPUs (AMD EPYC).", "r²SCAN+rVV10 force constants in VASP, 4 runs (98 to 101 atoms): 529 to 692 s each on 16 vCPUs (AMD EPYC, Intel Xeon).", "r²SCAN+rVV10 elastic constants in VASP, 6 runs (98 to 101 atoms): 1,073 to 1,314 s each on 16 vCPUs (AMD EPYC).", "HSE06 levels in VASP, 4 runs (98 to 101 atoms): 176 to 303 s each on 16 vCPUs (AMD EPYC, Intel Xeon).", "r²SCAN optical spectrum in VASP, 4 runs (98 to 101 atoms): 835 to 2,185 s each on 16 vCPUs (AMD EPYC, Intel Xeon)."]}